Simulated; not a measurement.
{"formula": "ZrIrPdZn", "space_group": "I-4m2", "property": "relaxed structure and formation energy", "method": {"name": "r²SCAN", "program": "our DFT code", "known_error": "On alloys and other crystals with few anions or none in our tests, it missed measured formation enthalpies by 0.05 eV per atom and volumes by 1.5% on average. Its competing phases and elements may have used any of our builds. Put on one zero, their energies agreed within 0.13 meV per atom in nine of ten, but about one magnetic run in fifty ended in another state."}, "notes": ["A learned potential took the relaxation's first steps, and DFT finished it. No distortion of lower symmetry was looked for, except any that an order of spins or orbitals brings, so the crystal may be unstable against one.", "The values with spin–orbit coupling rest on a further run, with no atom moved. All the others leave it out. In our tests on six compounds, our DFT code and VASP differed by 0.01 eV per atom on average in the coupling's effect on the formation energy.", "The hull is built from a list of measured and predicted phases of these elements, in the same method. Most of those were relaxed by a learned potential and then loosely by DFT, which in a few left the potential's cell as it was.", "In our tests the cohesive energies of 22 transition metals missed by 0.4 eV per atom on average, and a compound carries its elements' errors in proportion.", "The states at the Fermi level are averaged over about 0.1 eV.", "Our list of phases has no other structure of this formula, so none was compared."], "structure": {"cell": {"a": 4.175, "c": 7.272}, "sites": [["Zr", "2a", 0, 0, 0], ["Ir", "2c", 0, 0.5, 0.25], ["Pd", "2d", 0, 0.5, 0.75], ["Zn", "2b", 0, 0, 0.5]], "relaxed_in": "r²SCAN", "before_relaxation": {"source": "a calculated one from the Alexandria database", "space_group": "I-4m2", "cell": {"a": 4.203, "c": 7.365}, "sites": [["Zr", "2a", 0, 0, 0], ["Ir", "2c", 0, 0.5, 0.25], ["Pd", "2d", 0, 0.5, 0.75], ["Zn", "2b", 0, 0, 0.5]]}}, "values": {"formation_energy_eV_per_atom": -0.734, "energy_above_hull_meV_per_atom": 50, "cohesive_energy_eV_per_atom": 5.33, "band_gap_eV": 0.0, "states_at_fermi_level_per_eV_per_atom": 0.29, "unenhanced_sommerfeld_coefficient_mJ_per_K2_per_mol_of_atoms": 0.68, "density_g_per_cm3": 11.93, "volume_Å3_per_atom": 15.84, "magnetic_order": "none", "formation_energy_with_spin_orbit_eV_per_atom": -0.723, "band_gap_with_spin_orbit_eV": 0.0, "states_at_fermi_level_with_spin_orbit_per_eV_per_atom": 0.3, "dimensions_of_bonding": 3, "is_polar": false, "nearest_neighbours_Å": {"Ir–Zn": 2.77, "Zr–Ir": 2.77, "Zr–Pd": 2.77}, "neighbours": {"Zr": "4 Ir at 2.77 Å, 4 Pd at 2.77 Å and 4 Zn at 2.95 Å [cuboctahedron]", "Ir": "4 Zr at 2.77 Å, 4 Zn at 2.77 Å and 4 Pd at 2.95 Å [cuboctahedron]", "Pd": "4 Zr at 2.77 Å, 4 Zn at 2.77 Å and 4 Ir at 2.95 Å [cuboctahedron]", "Zn": "4 Ir at 2.77 Å, 4 Pd at 2.77 Å and 4 Zr at 2.95 Å [cuboctahedron]"}, "lowest_mixture_of_other_formulas": [{"formula": "ZrIr", "space_group": "Cmcm", "share_of_atoms": 0.5, "formation_energy_eV_per_atom": -0.972, "structure_is_from": "the Materials Project"}, {"formula": "PdZn", "space_group": "P4/mmm", "share_of_atoms": 0.5, "formation_energy_eV_per_atom": -0.596, "structure_is_from": "the Materials Project"}], "energy_above_that_mixture_meV_per_atom": 50}, "notes_on_the_results": {"notes": ["The formation energy is relative to ω-Zr (lower in r²SCAN than its usual form), fcc Ir, fcc Pd (ferromagnetic in r²SCAN, unlike the real metal; the moments lower that metal by about 10 meV per Pd atom) and hcp Zn.", "No lower state came from starting with parallel or opposed spins."]}, "run_times": {"relaxation_and_ground_state": ["The learned potential PET-MAD, first guess at the structure, which DFT may not use (4 atoms): 14 s on 4 vCPUs (AMD EPYC).", "Our DFT code, r²SCAN single point, 7 runs: from 5 s (4 atoms, 600 k-points, light settings) to 20 s (8 atoms, 300 k-points, spin-polarised, light settings) on 4 vCPUs, summing to 85 s.", "Our DFT code, r²SCAN single point (8 atoms, 300 k-points, spin-polarised, light settings): 13 s on 16 vCPUs (AMD EPYC).", "Our DFT code, r²SCAN relaxation (4 atoms, 600 k-points, 6 steps): 11 s on 4 vCPUs (Intel Xeon).", "Our DFT code, r²SCAN relaxation (4 atoms, 3,456 k-points, 4 steps): 14 s on 16 vCPUs (AMD EPYC).", "Our DFT code, r²SCAN single point with band energies (4 atoms, 800 k-points, bands at 301 k-points): 16 s on 4 vCPUs (AMD EPYC).", "Our DFT code, r²SCAN single point with density of states (4 atoms, 14×14×14 k-mesh): 22 s on 4 vCPUs (Intel Xeon).", "Our DFT code, r²SCAN+SOC single point with density of states (4 atoms, 14×14×14 k-mesh): 22 s on 16 vCPUs (AMD EPYC).", "Together these used 23 vCPU-minutes."]}}